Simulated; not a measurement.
{"formula": "Ca4Cu3Ag", "space_group": "Pmm2", "property": "plasma frequency and Fermi velocity", "method": {"name": "r²SCAN", "program": "The DFT code and BoltzTraP2 26.3.1", "known_error": "In our tests on 28 metals, its plasma frequencies missed the measured ones by 13% in the median and were mostly too high, most of all in the magnets Fe and FeSn, at 1.7 and 2.6 times the measured."}, "notes": ["BoltzTraP2 interpolated the bands from 3232 irreducible k-points. The sums over the Fermi surface are at 300 K, without spin–orbit coupling. The plasma frequency is Drude's, unscreened. All electrons are taken to have one mean free path λ, which isn't calculated. Correlations that make electrons heavier are left out."], "structure": {"cell": {"a": 4.194, "b": 4.298, "c": 10.853}, "sites": [["Ca", "1a", 0, 0, 0], ["Ca", "1b", 0, 0.5, 0.2923], ["Ca", "1c", 0.5, 0, 0.5043], ["Ca", "1d", 0.5, 0.5, 0.7805], ["Cu", "1a", 0, 0, 0.6986], ["Cu", "1b", 0, 0.5, 0.5878], ["Cu", "1c", 0.5, 0, 0.2147], ["Ag", "1d", 0.5, 0.5, 0.0787]], "relaxed_in": "r²SCAN", "starting_structure": "a calculated one from the Alexandria database"}, "values": {"plasma_frequency_eV": 4.7, "rms_fermi_velocity_1e5_m_per_s": 6.19, "resistivity_times_mean_free_path_1e-16_ohm_m2": 15.0, "lowest_plasma_frequency_eV": 3.71, "highest_plasma_frequency_eV": 5.74, "resistivity_times_mean_free_path_along_best_axis_1e-16_ohm_m2": 10.4, "resistivity_times_mean_free_path_along_worst_axis_1e-16_ohm_m2": 22.6}, "ground_state": {"method": "r²SCAN", "program": "dft", "energy_above_hull_meV_per_atom": 13, "magnetic_order": "none"}, "notes_on_the_results": {"notes": ["The plasma frequency is 5.74 eV along b, 4.41 along a and 3.71 along c, with a root mean square of 4.70. On their own k-mesh, these sums have 0.54 states per eV and atom at the Fermi level.", "The resistivity times λ is 10.4 × 10⁻¹⁶ Ω m² along b, 16.5 along a and 22.6 along c, with a harmonic mean of 15.0."]}, "run_times": {"this_property": ["r²SCAN single point with band energies (8 atoms, 240 k-points, bands at 82 k-points): 32 s on 4 vCPUs (AMD EPYC).", "r²SCAN single point with band energies, 10 runs (8 atoms, 240 k-points): from 12 s (bands at 189 k-points) to 43 s (bands at 1,077 k-points) on 16 vCPUs (AMD EPYC), summing to 5.0 min.", "BoltzTraP2, band interpolation and Boltzmann transport, 4 runs (8 atoms): from 7 s (8 bands, 82 irreducible k-points) to 17 s (8 bands, 1,248 irreducible k-points) on 4 vCPUs (AMD EPYC), summing to 38 s.", "BoltzTraP2, band interpolation and Boltzmann transport (8 atoms, 8 bands, 3,232 irreducible k-points): 67 s on 32 vCPUs (AMD EPYC).", "Together these used 2.0 vCPU-hours."]}}